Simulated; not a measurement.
{"formula": "YRh5Si2", "space_group": "Immm", "property": "relaxed structure and formation energy", "method": {"name": "r²SCAN", "program": "dft", "known_error": "On alloys and other crystals with few anions or none in our tests, it missed measured formation enthalpies by 0.05 eV per atom and volumes by 1.5% on average. Its competing phases and elements may have used any of our builds. Put on one zero, their energies agreed within 0.13 meV per atom in nine of ten, but about one magnetic run in fifty ended in another state."}, "notes": ["A learned potential took the relaxation's first steps, and DFT finished it. No distortion of lower symmetry was looked for, except any that an order of spins or orbitals brings, so the crystal may be unstable against one.", "The hull is built from a list of measured and predicted phases of these elements, in the same method. Most of those were relaxed by a learned potential and then loosely by DFT, which in a few left the potential's cell as it was.", "In our tests the cohesive energies of 22 transition metals missed by 0.4 eV per atom on average, and a compound carries its elements' errors in proportion.", "The states at the Fermi level are averaged over about 0.1 eV.", "A label such as Rh1 counts that element's sites, in the structure's order.", "The formation energy is relative to hcp Y (ferromagnetic in r²SCAN, unlike the real metal; the moments lower that metal by about 40 meV per Y atom), fcc Rh and diamond Si.", "Our list of phases has no other structure of this formula, so none was compared."], "values": {"formation_energy_eV_per_atom": -0.831, "energy_above_hull_meV_per_atom": 63, "cohesive_energy_eV_per_atom": 5.91, "band_gap_eV": 0.0, "states_at_fermi_level_per_eV_per_atom": 0.56, "unenhanced_sommerfeld_coefficient_mJ_per_K2_per_mol_of_atoms": 1.33, "density_g_per_cm3": 8.82, "volume_Å3_per_atom": 15.52, "magnetic_order": "none", "dimensions_of_bonding": 3, "is_polar": false, "nearest_neighbours_Å": {"Rh–Si": 2.29, "Y–Rh": 3.1}, "neighbours": {"Y": "10 Rh (8 at 3.10 and 2 at 3.33 Å) and 4 Si at 3.20 Å", "Rh1": "2 Si at 2.31 Å (180° apart), 8 Rh at 2.73 Å and 2 Y at 3.33 Å", "Rh2": "3 Si (1 at 2.29 and 2 at 2.50 Å), 6 Rh at 2.69 to 2.86 Å and 2 Y at 3.10 Å", "Si": "7 Rh (2 at 2.29, 1 at 2.31 and 4 at 2.50 Å) and 2 Y at 3.20 Å"}, "shortest_distances_of_other_pairs_Å": {"Y–Y": 3.82, "Si–Si": 3.82}, "lowest_mixture_of_other_formulas": [{"formula": "Y2Rh12Si7", "space_group": "P-3", "share_of_atoms": 0.75, "formation_energy_eV_per_atom": -1.022, "structure_is_from": "Alexandria"}, {"formula": "YRh3", "space_group": "P6_3/mmc", "share_of_atoms": 0.214, "formation_energy_eV_per_atom": -0.598, "structure_is_from": "the Materials Project"}, {"formula": "Rh", "share_of_atoms": 0.036}], "energy_above_that_mixture_meV_per_atom": 63}, "structure": {"cell": {"a": 3.824, "b": 6.658, "c": 9.75}, "sites": [["Y", "2a", 0, 0, 0], ["Rh", "2d", 0.5, 0, 0.5], ["Rh", "8l", 0, 0.2017, 0.3542], ["Si", "4j", 0.5, 0, 0.2634]], "relaxed_in": "r²SCAN", "before_relaxation": {"source": "a calculated one from the Alexandria database", "space_group": "Immm", "cell": {"a": 3.855, "b": 6.659, "c": 9.912}, "sites": [["Y", "2a", 0, 0, 0], ["Rh", "2d", 0.5, 0, 0.5], ["Rh", "8l", 0, 0.204, 0.3551], ["Si", "4j", 0.5, 0, 0.2656]]}}, "notes_on_the_results": {"notes": ["No lower state came from starting with parallel spins."]}, "run_times": {"relaxation_and_ground_state": ["The learned potential PET-MAD, first guess at the structure, which DFT may not use (8 atoms): 7 s on 4 vCPUs (AMD EPYC).", "r²SCAN single point, 5 runs (8 atoms): from 10 s (72 k-points, spin-polarised) to 21 s (675 k-points) on 4 vCPUs (AMD EPYC), summing to 77 s.", "r²SCAN relaxation, 2 runs (8 atoms, 5 steps): 9 s (288 k-points) and 11 s (675 k-points) on 16 vCPUs (AMD EPYC).", "r²SCAN single point with band energies (8 atoms, 320 k-points, bands at 300 k-points): 11 s on 16 vCPUs (AMD EPYC).", "Together these used 14 vCPU-minutes."]}}